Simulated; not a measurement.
{"property": "XPS core-level shifts at a defect", "host": "diamond", "formula": "C", "space_group": "Fd-3m", "defect": "Be on a site of C next to N on a site of C", "symbol": "Be_C–N_C(-1)", "charge": -1, "series": ["Core-level shifts of Be in diamond", "Core-level shifts of N in diamond", "Core-level shifts of the host's atoms around a guest on a site of C next to N on a site of C in diamond"], "method": "Every value is calculated by DFT, and not measured, in the plane-wave PAW program VASP 6.6.1. The cell has 216 sites, on a lattice from r²SCAN in our DFT code, with one mean-value k-point, a cutoff of 410 eV and the PAW files Be_GW, C and N. The start is the lowest state of this charge in an earlier search of many sites, shapes and spins, in r²SCAN and HSE06. Its relaxation is in the meta-GGA r²SCAN, as a closed shell. That state's bonds, charges and core levels are used to choose at most three atoms, within 5.5 Å of the defect. On that structure, r²SCAN, the screened hybrid HSE06 and the GGA PBEsol give each one's binding energy as the difference of two total energies (ΔSCF), without and with a whole core hole. Its electron leaves the cell, the valence electrons relax, and the atoms and the other core electrons are held. The hole has no spin, and there is no spin–orbit coupling. Such an energy holds a constant of the PAW file, so only its shift is given, from a reference in the same supercell. Our own code aligns each cell with the perfect one by its far atoms' core levels, and takes out the potential of a charged defect's images, as Kumagai and Oba's point charges (Phys. Rev. B 89, 195205) in the crystal's calculated static permittivity. The warm-ups start from neutral atoms' density, which in a charged cell draws a harmless warning from VASP's mixer (BRMIX).", "definitions": "A positive shift is to a higher binding energy. It's that between two peaks of one sample, with one Fermi level, in the limit of few defects. A defect that moves the Fermi level also moves all the peaks together, which isn't counted. A charged defect's own potential is counted, with no screening by free carriers or by a nearby defect of the other sign. The initial-state part is from the Kohn–Sham core level in the ground state, and the screening part is the rest, which is negative where the electrons screen the hole better than at the reference. The final state is the one that an SCF with a closed shell reached, and there are no satellites, widths or intensities. Few atoms lie beside a dilute defect, so a shift doesn't show that its peak could be seen. A small v is a vacancy.", "lab_check": "This method missed its lab check, whose mark was a mean miss of 25%. On 36 shifts of a host's atom with one or two known bonds changed, r²SCAN's mean miss was 0.63 eV, or 56% of the measured shifts' mean size (59% in HSE06 and 52% in PBEsol). Of the 34 that were measured at 0.3 eV or more, it gave 33 the right sign and 1 almost no shift, but it gave the smaller shift of Si–H in silicon the wrong sign. All are lines of O, C, Si, Ge or As, so no metal's line was checked, and none was measured at a lone defect in a bulk crystal. They are of the same bond at a surface, at an interface or in a film, where its strain, screening and charge differ. Our shift was too large in 13 of the 14 where our defect was charged (mostly O–H), and too small in 15 of the 22 where it was neutral. On 6 shifts between two forms of a guest, mostly in heavily doped or implanted samples, r²SCAN's mean miss was 2.55 eV (89%), with every sign right. Most of that miss is from two shifts in SiO₂ between forms of opposite charge, which it made about 2.5 times too large.", "known_error": "In our tests in r²SCAN, a cell about twice as large moved 35 shifts at 16 charged defects by a mean 0.02 eV (1.5% of their mean size) and at most 0.08, and 12 shifts at 6 neutral ones by a mean 0.04 eV (6%) and at most 0.15, at a deep defect in silicon. A cutoff of 600 eV with harder PAW files for the light elements moved 20 shifts by a mean 0.01 eV (0.7%). Like atoms' core levels in the perfect cells differ by up to 0.04 eV, and mostly by under 0.01, so a shift of under 0.1 eV means little. Searching 61 defects again, with three times the random moves, found a lower state at 7 of their 183 stable charges (4%).", "notes": ["With one k-point, atoms that should be alike beside a deep defect in silicon can differ in their places and shifts, and the most shifted of them is the one given. This host has shown the same error.", "For Be 1s, r²SCAN's initial-state shifts are rough, and so are its screening parts. The whole shifts aren't affected."], "lines": [{"line": "Be 1s", "atom": "Be1", "which": "the defect's own Be", "neighbours_in_r²SCAN": "3 C at 1.64 Å and 1 N at 1.65 Å", "against": "the line of Be_C(-2) in the same crystal", "shift_eV": {"r²SCAN": 1.98, "HSE06": 2.02, "PBEsol": 1.93}, "agreement_between_methods": "The three methods agree on the sign. They span 0.09 eV, or 5% of their mean size.", "parts_in_r²SCAN_eV": {"initial_state": 1.83, "screening": 0.15}, "alignment_and_images_included_in_r²SCAN_eV": 0.65, "reference_sites_in_r²SCAN": [{"neighbours": "4 C at 1.64 to 1.65 Å"}]}, {"line": "N 1s", "atom": "N2", "which": "the defect's own N", "neighbours_in_r²SCAN": "3 C at 1.51 Å and 1 Be at 1.65 Å", "against": "the line of N_C(+1) in the same crystal", "shift_eV": {"r²SCAN": -3.39, "HSE06": -3.5, "PBEsol": -3.37}, "agreement_between_methods": "The three methods agree on the sign. They span 0.13 eV, or 4% of their mean size.", "parts_in_r²SCAN_eV": {"initial_state": -3.9, "screening": 0.51}, "alignment_and_images_included_in_r²SCAN_eV": -1.28, "reference_sites_in_r²SCAN": [{"neighbours": "4 C at 1.56 Å"}]}, {"line": "C 1s", "atom": "C7", "which": "the C whose bonds the defect changes most, or one of several such, which is on or near a site of its own, 1.6 Å from the nearest part of the defect", "neighbours_in_r²SCAN": "3 C at 1.51 Å and 1 Be at 1.64 Å", "against": "the line of C in the perfect crystal", "shift_eV": {"r²SCAN": -3.35, "HSE06": -3.41, "PBEsol": -3.25}, "agreement_between_methods": "The three methods agree on the sign. They span 0.16 eV, or 5% of their mean size.", "parts_in_r²SCAN_eV": {"initial_state": -3.48, "screening": 0.13}, "alignment_and_images_included_in_r²SCAN_eV": -0.63, "reference_sites_in_r²SCAN": [{"neighbours": "4 C at 1.54 Å"}]}], "structure_in_r²SCAN": {"shape": "One Be lies on a 4-fold site of C, with 3 C at 1.64 Å and 1 N at 1.65 Å. One N lies on a 4-fold site of C, with 3 C at 1.51 Å and 1 Be at 1.65 Å. Those two atoms are 1.65 Å apart.", "largest_force_eV_per_Å": 0.02, "triplet_above_the_closed_shell_at_this_structure_and_k_point_eV": 4.28, "nearest_and_most_shifted_atoms": {"columns": "atom, x, y and z (Å from the defect's middle), and initial-state shift (eV; Be 1s, C 1s and N 1s) from its own site in the perfect crystal, or for one of the defect's own atoms from its reference", "rows": ["Be1 -0.476 -0.475 -0.475 +1.83", "N2 0.476 0.475 0.475 -3.90", "C3 1.311 -0.460 1.311 +0.41", "C4 1.311 1.311 -0.460 +0.41", "C5 -0.459 1.311 1.311 +0.40", "C6 -1.421 0.473 -1.423 -3.48", "C7 -1.421 -1.423 0.473 -3.48", "C8 0.474 -1.422 -1.422 -3.47", "C9 2.202 2.201 0.414 -0.41", "C10 2.202 0.414 2.201 -0.41", "C11 0.414 2.201 2.201 -0.41", "C12 2.185 0.400 -1.365 -0.54", "C13 2.185 -1.365 0.400 -0.54", "C14 0.401 2.184 -1.365 -0.54", "C15 -1.364 2.184 0.400 -0.54", "C16 -1.364 0.400 2.184 -0.54", "C17 -2.264 -2.264 -0.460 -1.18", "C18 -2.264 -0.460 -2.264 -1.18", "C19 -0.460 -2.264 -2.264 -1.18", "C20 -0.500 1.310 -2.271 -1.10", "C21 -0.500 -2.271 1.310 -1.10"]}, "references": {"Be_C(-2)": "One Be lies on a 4-fold site of C, with 4 C at 1.64 to 1.65 Å.", "N_C(+1)": "One N lies on a 4-fold site of C, with 4 C at 1.56 Å."}, "primitive_cell_Å": ["0.0000 1.7799 -1.7799", "-1.7799 -1.7799 0.0000", "0.0000 1.7799 1.7799"], "supercell_matrix": [[-3, 0, 3], [-3, 0, -3], [-3, -6, -3]], "nearest_image_Å": 10.7}, "run_times": ["r²SCAN relaxation in VASP, with core levels and a triplet's single point, 3 runs (216 atoms): 276 to 461 s each on 16 vCPUs (AMD EPYC).", "r²SCAN relaxation of the perfect cell in VASP, with core levels and Bader charges (216 atoms): 156 s on 16 vCPUs (AMD EPYC).", "r²SCAN single point in VASP, and its Bader charges in critic2 (216 atoms): 141 s on 16 vCPUs (AMD EPYC).", "r²SCAN single points without a core hole and with each, in VASP, from a semilocal warm-up, 4 runs (216 atoms): 164 to 781 s each on 16 vCPUs (AMD EPYC, Intel Xeon).", "HSE06 single point without a core hole, in VASP, from a semilocal warm-up, 4 runs (216 atoms): 374 to 394 s each on 16 vCPUs (AMD EPYC, Intel Xeon).", "HSE06 single point with a core hole, in VASP, from a semilocal warm-up, 6 runs (216 atoms): 294 to 524 s each on 16 vCPUs (AMD EPYC, Intel Xeon).", "PBEsol single points without a core hole and with each, in VASP, from a semilocal warm-up, 4 runs (216 atoms): 107 to 239 s each on 16 vCPUs (AMD EPYC, Intel Xeon).", "PBEsol single point without a core hole, in VASP, from a semilocal warm-up (216 atoms): 80 s on 16 vCPUs (AMD EPYC)."]}